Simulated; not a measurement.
{"formula": "Ti12AuSn3", "space_group": "Pmmm", "property": "relaxed structure and formation energy", "method": {"name": "r²SCAN", "program": "dft", "known_error": "On alloys and other crystals with few anions or none in our tests, it missed measured formation enthalpies by 0.05 eV per atom and volumes by 1.5% on average. Its competing phases and elements may have used any of our builds. Put on one zero, their energies agreed within 0.13 meV per atom in nine of ten, but about one magnetic run in fifty ended in another state."}, "notes": ["A learned potential took the relaxation's first steps, and DFT finished it. No distortion of lower symmetry was looked for, except any that an order of spins or orbitals brings, so the crystal may be unstable against one.", "The values with spin–orbit coupling rest on a further run, with no atom moved and the spins started along c. All the others leave it out.", "The hull is built from a list of measured and predicted phases of these elements, in the same method. Most of those were relaxed by a learned potential and then loosely by DFT, which in a few left the potential's cell as it was.", "In our tests the cohesive energies of 22 transition metals missed by 0.4 eV per atom on average, and a compound carries its elements' errors in proportion.", "The states at the Fermi level are averaged over about 0.1 eV.", "A label such as Ti1 counts that element's sites, in the structure's order.", "The formation energy is relative to ω-Ti (lower in r²SCAN than its usual form), fcc Au and grey Sn.", "Our list of phases has no other structure of this formula, so none was compared.", "r²SCAN puts grey tin, the reference for Sn, about 0.1 eV per atom too far below white tin, the metal (against the real difference in Mehl et al., arXiv:2010.07168). So a metal's formation energy can be about 0.1 eV too high for each Sn atom, as our fit to measured intermetallics also finds, with a wide scatter. That changes its energy above the hull only where elemental Sn is a competing phase.", "r²SCAN can give a metal moments that are too large, or that the real one lacks, and can choose the wrong order."], "caution": "Some of these results are doubtful; see the notes after them.", "structure": {"cell": {"a": 5.192, "b": 5.215, "c": 10.412}, "sites": [["Ti", "2i", 0.2566, 0, 0], ["Ti", "2j", 0.2508, 0, 0.5], ["Ti", "2r", 0, 0.5, 0.1184], ["Ti", "2r", 0, 0.5, 0.3726], ["Ti", "4v", 0.5, 0.2552, 0.2428], ["Au", "1f", 0.5, 0.5, 0], ["Sn", "1h", 0.5, 0.5, 0.5], ["Sn", "2q", 0, 0, 0.2492]], "relaxed_in": "r²SCAN", "before_relaxation": {"source": "a calculated one from the Alexandria database", "space_group": "Pmmm", "cell": {"a": 5.196, "b": 5.212, "c": 10.389}, "sites": [["Ti", "2i", 0.2564, 0, 0], ["Ti", "2j", 0.2497, 0, 0.5], ["Ti", "2r", 0, 0.5, 0.1201], ["Ti", "2r", 0, 0.5, 0.3724], ["Ti", "4v", 0.5, 0.2532, 0.2442], ["Au", "1f", 0.5, 0.5, 0], ["Sn", "1h", 0.5, 0.5, 0.5], ["Sn", "2q", 0, 0, 0.25]]}}, "values": {"formation_energy_eV_per_atom": -0.343, "energy_above_hull_meV_per_atom": 12, "cohesive_energy_eV_per_atom": 4.68, "band_gap_eV": 0.0, "states_at_fermi_level_per_eV_per_atom": 0.84, "unenhanced_sommerfeld_coefficient_mJ_per_K2_per_mol_of_atoms": 1.97, "density_g_per_cm3": 6.64, "volume_Å3_per_atom": 17.62, "magnetic_order": "ferrimagnetic", "kind_of_order_is_decided_in_this_method": false, "net_moment_μB_per_formula_unit": 3.13, "formation_energy_with_spin_orbit_eV_per_atom": -0.352, "band_gap_with_spin_orbit_eV": 0.0, "states_at_fermi_level_with_spin_orbit_per_eV_per_atom": 0.84, "dimensions_of_bonding": 3, "is_polar": false, "nearest_neighbours_Å": {"Ti–Ti": 2.46, "Ti–Au": 2.83, "Ti–Sn": 2.91}, "neighbours": {"Ti1 and Ti3": "10 Ti (2 at 2.46 to 2.66 and 8 at 3.12 to 3.18 Å), 2 Au at 2.87 to 2.90 Å and 2 Sn at 2.92 to 2.94 Å", "Ti2 and Ti4": "10 Ti (2 at 2.59 to 2.65 and 8 at 3.19 to 3.26 Å) and 4 Sn at 2.91 to 2.92 Å", "Ti5": "10 Ti (2 at 2.55 to 2.66 and 8 at 3.12 to 3.26 Å), 1 Au at 2.83 Å and 3 Sn (2 at 2.92 and 1 at 2.97 Å)", "Au": "12 Ti (4 at 2.83, 4 at 2.87 and 4 at 2.90 Å) [distorted icosahedron]", "Sn1 and Sn2": "12 Ti at 2.91 to 2.97 Å [icosahedron]"}, "lowest_mixture_of_other_formulas": [{"formula": "Ti3Sn", "space_group": "Pm-3n", "share_of_atoms": 0.75, "formation_energy_eV_per_atom": -0.344, "structure_is_by_analogy": true}, {"formula": "Ti3Au", "space_group": "Pm-3n", "share_of_atoms": 0.25, "formation_energy_eV_per_atom": -0.387, "structure_is_from": "the Materials Project"}], "energy_above_that_mixture_meV_per_atom": 12}, "notes_on_the_results": {"notes": ["The magnetic order is undecided, since the lowest states are too close to rank with confidence.", "In its magnetic order, a distortion shifts atoms by up to 0.01 Å, which is averaged out in the structure that is given."]}, "run_times": {"relaxation_and_ground_state": ["The learned potential PET-MAD, first guess at the structure, which DFT may not use (16 atoms): 9 s on 4 vCPUs (Intel Xeon).", "r²SCAN single point, 2 runs (16 atoms): 43 s (180 k-points, light settings) and 51 s (48 k-points, spin-polarised) on 4 vCPUs (Intel Xeon).", "r²SCAN single point, 49 runs (spin-polarised): from 9 s (16 atoms, 180 k-points, light settings) to 8.0 min (32 atoms, 96 k-points, light settings) on 16 vCPUs, summing to 82 min.", "r²SCAN relaxation, 7 runs (spin-polarised): from 20 s (16 atoms, 144 k-points, 5 steps) to 7.0 min (32 atoms, 64 k-points, 8 steps) on 16 vCPUs, summing to 20 min.", "r²SCAN single point, 4 runs (spin-polarised, light settings): from 61 s to 7.0 min (both of those: 32 atoms, 90 k-points) on 16 vCPUs, summing to 14 min.", "r²SCAN relaxation (32 atoms, 64 k-points, spin-polarised, 6 steps): 3.4 min on 16 vCPUs (AMD EPYC).", "r²SCAN single point with band energies (32 atoms, 150 k-points, bands at 91 k-points, spin-polarised): 3.0 min on 16 vCPUs (Intel Xeon).", "r²SCAN single point with density of states (32 atoms, 32 k-points, 256-point k-mesh for the density of states, spin-polarised): 63 s on 16 vCPUs (Intel Xeon).", "r²SCAN+SOC single point with density of states (32 atoms, 32 k-points, 256-point k-mesh for the density of states): 8.1 min on 16 vCPUs (Intel Xeon).", "Together these used 35 vCPU-hours."]}}